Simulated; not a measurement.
{"formula": "Ho2Mo2C3", "space_group": "C2/m", "property": "orbital make-up of the electronic states", "method": {"name": "r²SCAN, with Löwdin's projections of the states", "program": "our DFT code", "known_error": "In our tests on 61 crystals, our DFT code and VASP agreed within 0.05 eV on a centre and 1 point on a share nine times in ten, but another choice of orbitals often changes a share by 10 to 60% of itself, and typically moves a centre by 0.1 eV, or by 0.3 for an early metal's d and 0.7 for a metal's p."}, "notes": ["Our DFT code projects the states on free atoms' orbitals, made orthogonal by Löwdin's method, and our own script averages over energy, so counts and shares are approximate.", "A shell's centre is the mean energy of the middle 80% of its filled states, over all its element's atoms, and its marks are the means around their 10% and 90% points. Its count includes its share of the bonds, so a formally empty shell has one too.", "Energies are from the Fermi level, and states are counted down to −17 eV. A shell may have gaps between its marks, so its centre is a mean and needn't be a level. Weight in a distant band can pull a mark far out, and the centre too.", "Densities of states are of both spins, and are converged to about 5%, except beside narrow peaks and in dips. Those at the Fermi level are averaged over about 0.1 eV, so beside a steep edge they take in its tail.", "The rest of the states lies in shells that aren't named, such as most elements' outer s, or in no orbital, as between the atoms. Most metals' empty p shells aren't projected on, so their neighbours' counts and shares take in part of that weight.", "The d shell of Ho is wide enough to take in part of the neighbours' states, so its weight in the filled states and at the Fermi level can be too high.", "The remaining notes are on the crystal's structure and ground state.", "Ho is calculated as trivalent, with its 4f electrons held in the core, so their moment and levels are left out. Its PAW file is pslibrary's, regenerated with an added f projector that was set by agreement with VASP."], "caution": "The crystal's structure or ground state is in some doubt; see the notes after the results.", "structure": {"cell": {"a": 11.666, "b": 3.326, "c": 5.689, "beta": 112.28}, "sites": [["Ho", "4i", 0.3898, 0, 0.1751], ["Mo", "4i", 0.157, 0, 0.326], ["C", "2a", 0, 0, 0], ["C", "4i", 0.2485, 0, 0.7338]], "relaxed_in": "r²SCAN", "starting_structure": "a measured one from the Crystallography Open Database"}, "values": {"filled_shells": {"Ho 5d": {"electrons_per_atom": 2.0, "centre_eV": null, "lower_mark_eV": null, "upper_mark_eV": -0.6}, "Mo 4d": {"electrons_per_atom": 5.0, "centre_eV": -3.11, "lower_mark_eV": null, "upper_mark_eV": -0.7}, "C 2p": {"electrons_per_atom": 3.2, "centre_eV": -3.48, "lower_mark_eV": -5.1, "upper_mark_eV": -1.8}}, "states_at_the_fermi_level_per_eV_per_atom": 0.22, "mean_states_per_eV_per_atom_in_ranges_from_the_fermi_level": {"−1.5 to 0 eV": 0.5, "−0.3 to 0 eV": 0.24, "0 to 0.3 eV": 0.35, "0 to 1.5 eV": 0.4}, "shares_at_the_fermi_level_percent": {"Mo 4d": 49, "Ho 5d": 27, "C 2p": 16, "the rest": 8}, "states_at_the_fermi_level_per_eV_per_atom_of_its_element": {"Ho 5d": 0.2, "Mo 4d": 0.37, "C 2p": 0.082}}, "ground_state": {"method": "r²SCAN", "program": "our DFT code", "energy_above_hull_meV_per_atom": 0, "magnetic_order_without_4f_moments": "none"}, "notes_on_the_results": {"notes": ["Part of Ho 5d lies far down, among the s bands, which pull its lower mark down to −9.5 eV, and can pull its centre too, which comes out at −3.02 eV, so neither is given as a value.", "Part of Mo 4d lies far down, among the s bands, which pull its lower mark down to −7.6 eV, so that isn't given as a value.", "Within 1.5 eV of the Fermi level the density of states, per eV and atom and averaged over about 0.1 eV, is highest (0.67) at −0.65 eV. It stays above half of that from −1.63 to −0.33 eV, which reaches beyond those 1.5 eV. Within 1.5 eV of the Fermi level it is lowest (0.21) at −0.05 eV.", "The remaining notes are on the crystal's structure and ground state.", "Learned potentials relaxed some other structures of this formula and put them higher, and DFT didn't calculate them, so one may still be lower."]}, "run_times": {"this_property": ["Our DFT code, r²SCAN single point with density of states (7 atoms, 847 k-points, 5,733-point k-mesh for the density of states): 30 s on 16 vCPUs (AMD EPYC)."]}}